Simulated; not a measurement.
{"formula": "Yb2ZnSe4", "space_group": "Fd-3m", "property": "electric field gradients and quadrupole couplings", "method": {"name": "r²SCAN+rVV10", "program": "dft", "known_error": "In our tests on 74 crystals, none a known magnet or with a U, 83 quadrupole couplings lay typically 10% from the measured ones, but small ones can be far off, and in four salts with nearly degenerate d orbitals Fe's Mössbauer splittings were mostly 1.6 to 3 times too large."}, "notes": ["The gradients are for atoms at rest. Vzz is the tensor's principal value of largest size. A coupling is the size of eQVzz/h, for the isotope's tabulated quadrupole moment Q (Stone, IAEA, INDC(NDS)-0833, 2021).", "Spin–orbit coupling is left out, which can move the gradients at and beside Yb. In our tests it moved some heavy elements' by next to nothing, and Bi's in Bi₂Se₃ by over half.", "The gradients are those of the magnetic state, whose order, uneven filling of the orbitals or slight distortion can give a site a gradient or an asymmetry that the structure's symmetry forbids. Where it makes a site's atoms differ, the largest is given. An NQR line leaves out the hyperfine field of that order, which would split it.", "The remaining notes are on the crystal's structure and ground state.", "A real form can lie above another if it is made at high pressure or temperature. DFT can also misrank two forms, as r²SCAN puts rutile above anatase, and hcp Co above bcc.", "r²SCAN binds trivalent Yb too weakly, by about 0.6 eV for each Yb atom beyond its usual error, and divalent YbCl₂ by 0.4, in our tests against measurement. It also puts Yb's filled 4f levels too high, which narrows the gap of a compound of divalent Yb or closes it.", "r²SCAN+rVV10 can give a metal moments that are too large, or that the real one lacks, and can choose the wrong order."], "caution": "Some of these results are doubtful; see the notes after them.", "values": {"sites": {"Yb": {"Vzz_1e21_V_per_m2": null}, "Zn": {"Vzz_1e21_V_per_m2": -0.02}, "Se": {"Vzz_1e21_V_per_m2": 10.3, "asymmetry": 0.05, "Vzz_axis": "along ⟨111⟩ (towards a neighbouring Zn)"}}}, "structure": {"origin_choice": 2, "cell": {"a": 11.292}, "sites": [["Yb", "16c", 0, 0, 0], ["Zn", "8b", 0.375, 0.375, 0.375], ["Se", "32e", 0.2492, 0.2492, 0.2492]], "relaxed_in": "r²SCAN+rVV10", "starting_structure": "a calculated one from the Materials Project"}, "ground_state": {"method": "r²SCAN+rVV10", "program": "dft", "energy_above_hull_meV_per_atom": 95, "magnetic_order": "antiferromagnetic"}, "notes_on_the_results": {"notes": ["In 10²¹ V/m², Vzz comes out as +3.04 (asymmetry 0.34) at Yb. That isn't given as a value, since the f shell may be partly filled, and this calculation can't be relied on for which of its orbitals are filled.", "Among the atoms of Se, Vzz lies along 4 different directions.", "By Löwdin's projections, Se's p orbital along the axis of Vzz holds 1.57 electrons, and the two across it 1.58 each on average. These counts move charge from anions to cations, so they compare only between sites with like neighbours, and to about 0.03 electron. In our tests an imbalance of under 0.2 electron followed the gradient poorly.", "At Zn, a coarser mesh of k-points may change the gradient by up to a quarter, or by 0.04 × 10²¹ V/m² where it is small.", "At Zn the asymmetry comes out as 0.71, and 67Zn's coupling and highest NQR line as 0.062 and 0.017 MHz. Only Vzz is given as a value, and it shows only that the gradient is near zero, since in a metal so small a one may be mostly the k-mesh's noise.", "The remaining notes are on the crystal's structure and ground state.", "Another structure of this formula, one built by analogy with a form of Yb₂ZnS₄, in space group Pnma, lies 10 meV per atom below the crystal.", "With an open 4f shell on Yb, the crystal may really have a gap: in our tests r²SCAN left none in NaYbS₂, to which HSE06 gave 2.2 eV.", "Spin–orbit coupling takes the ground state's density of states at the Fermi level from 0.38 to 0.55 per eV per atom. So large a change may come from a sharp peak, and is then unreliable."]}, "run_times": {"this_property": ["r²SCAN+rVV10 single point with electric field gradients, 2 runs (28 atoms, spin-polarised): 3.6 min (72 k-points) and 4.6 min (150 k-points) on 16 vCPUs (AMD EPYC).", "r²SCAN+rVV10 single point (28 atoms, 216 k-points, spin-polarised): 5.0 min on 16 vCPUs (AMD EPYC).", "Together these used 3.5 vCPU-hours."]}}